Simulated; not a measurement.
{"formula": "Gd3ONSe2", "space_group": "C2/m", "property": "surface energy and band edges", "of": {"face": "(2 0 -1)", "termination": "O, with Gd at 0.67 Å beneath it as cut"}, "method": {"name": "r²SCAN on a slab, with HSE06 for the band edges that are marked so", "program": "dft", "known_error": "Magnets with a gap are untested, and on ten faces of other crystals ionisation energies were on average 0.8 eV too low in r²SCAN and 0.4 eV off in HSE06, and up to 1.7 and 1.1 too low."}, "notes": ["The slab was started in the crystal's magnetic order, and no other was tried at the face.", "The band edges are the crystal's own, and leave out the face's states in the gap.", "The moments are sizes, for each element's outermost atoms, however deep those lie. Each is within a sphere whose radius is about 0.4 of its atom's shortest bond, so a change in that bond at the face changes the value by that alone.", "The cut breaks 8.6 Gd–Se (2.96 to 3.26 Å) and 4.3 Gd–O (2.34 Å) bonds per nm², for the two new faces together.", "The slab's atoms weren't shaken in DFT, so any distortion that orders the orbitals at the face may have been missed. In our tests with a U on six faces whose ions have a choice of orbitals, shaking lowered two surface energies, by 12 and 23%.", "The slab is bare and stoichiometric. A learned potential (PET-OMat, with Tb for Gd) chose its cut and starting positions, from which r²SCAN relaxed it, with its middle held. A reconstruction may have been missed.", "The remaining notes are on the crystal's structure and ground state.", "The gap in r²SCAN is typically 20 to 30% too narrow, by our tests.", "r²SCAN can choose the wrong magnetic order, or give one to a crystal that really has none."], "caution": "The crystal's structure or ground state is in some doubt; see the notes after the results.", "structure": {"cell": {"a": 15.625, "b": 3.953, "c": 9.8, "beta": 97.49}, "sites": [["Gd", "4i", 0.0448, 0, 0.2611], ["Gd", "4i", 0.1963, 0, 0.6745], ["Gd", "4i", 0.3912, 0, 0.054], ["O", "4i", 0.4647, 0, 0.8608], ["N", "4i", 0.0972, 0, 0.8115], ["Se", "4i", 0.2124, 0, 0.1504], ["Se", "4i", 0.3714, 0, 0.5267]], "relaxed_in": "r²SCAN", "starting_structure": "a calculated one from the Materials Project", "slab": {"atoms": 84, "thickness_A": 19.4, "surface_cell": {"a": 3.95, "b": 23.42, "gamma": 90.0}}}, "values": {"surface_energy_J_per_m2": 0.56, "ionisation_energy_eV": 5.13, "electron_affinity_eV": 2.9, "ionisation_energy_hse06_eV": 5.43, "electron_affinity_hse06_eV": 2.66, "gap_at_face_eV": 2.06, "filled_surface_states_above_valence_top_eV": 0.16, "tensile_surface_stress_averaged_over_directions_N_per_m": 1.6, "outer_atoms_move_out_from_slab_middle_A": {"O": -0.12}, "moment_within_spheres_of_topmost_atoms_μB": {"Gd": 6.83}, "their_moment_within_spheres_in_the_crystal_μB": {"Gd": 6.84}}, "ground_state": {"method": "r²SCAN", "program": "dft", "energy_above_hull_meV_per_atom": 1, "magnetic_order": "antiferromagnetic", "kind_of_order_is_decided_in_this_method": false}, "notes_on_the_results": {"notes": ["The remaining notes are on the crystal's structure and ground state.", "The magnetic order is undecided, since the lowest states are too close to rank with confidence."]}, "run_times": {"this_property": ["The learned potential PET-OMat, first guess at the structure, which DFT may not use (28 atoms): 8 s on 4 vCPUs (Intel Xeon).", "The learned potential PET-OMat, screening and relaxations of candidate slabs, 4 runs: from 57 s (at most 96 atoms, 1 face) to 4.2 min (at most 96 atoms, 11 faces) on 16 vCPUs, summing to 9.6 min.", "r²SCAN relaxation in a fixed cell, 6 runs (spin-polarised, cell with vacuum): from 66 s (28 atoms, 10 k-points, 7 steps) to 3.4 min (56 atoms, 10 k-points, 7 steps) on 16 vCPUs (AMD EPYC), summing to 11 min.", "r²SCAN single point, 11 runs (spin-polarised): from 20 s (28 atoms, 24 k-points) to 3.2 min (56 atoms, 18 k-points, cell with vacuum) on 16 vCPUs, summing to 13 min.", "r²SCAN single point with band energies, 4 runs (spin-polarised): from 17 s (28 atoms, 20 k-points, bands at 1 k-point) to 6.4 min (56 atoms, 18 k-points, bands at 32 k-points, cell with vacuum) on 16 vCPUs (AMD EPYC), summing to 15 min.", "HSE06 single point with band energies (28 atoms, 20 k-points, bands at 3 k-points, spin-polarised): 1.7 min on 32 vCPUs (AMD EPYC).", "HSE06 single point, 2 runs (56 atoms, 4 k-points, spin-polarised, cell with vacuum): 9.1 to 11 min each on 16 vCPUs (AMD EPYC).", "Together these used 19 vCPU-hours.", "These runs were for 3 cuts of its faces together."]}}